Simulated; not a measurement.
{"formula": "Fe2Nb2O7", "space_group": "C2/m", "property": "Bader charges", "method": {"name": "r²SCAN+U (U = 2.5 eV on Fe), with Bader's analysis of the density", "program": "our DFT code", "known_error": "In our tests on over 100 crystals, our DFT code's and VASP's mean charges of an element differed by 0.01 e in the median, and by about 0.3 e at most, in perchlorates, where our DFT code's match a calculation with all the electrons."}, "notes": ["Sites are numbered by element in the order of the structure's list, and are given only where an element's atoms differ by 0.05 e or more.", "A Bader charge is not an oxidation state: in a salt it's usually smaller, and in an alloy it also counts how the atoms share the space.", "Our own script averages the atoms' charges, and gives any maximum of the density on a bond between two like atoms of a non-metal or metalloid to those atoms.", "The remaining notes are on the crystal's structure and ground state.", "In our tests on oxides, the gap in r²SCAN with a U missed measured ones by 0.5 eV on average, and was about as often too wide as too narrow.", "r²SCAN+U can choose the wrong magnetic order, or give one to a crystal that really has none."], "caution": "The crystal's structure or ground state is in some doubt; see the notes after the results.", "structure": {"cell": {"a": 6.61, "b": 8.908, "c": 5.254, "beta": 100.19}, "sites": [["Fe", "4g", 0, 0.3086, 0], ["Nb", "4i", 0.2572, 0, 0.3918], ["O", "2c", 0, 0, 0.5], ["O", "4i", 0.4336, 0, 0.7234], ["O", "8j", 0.2322, 0.1737, 0.1992]], "relaxed_in": "r²SCAN+U (U = 2.5 eV on Fe)", "starting_structure": "a calculated one from the Open Quantum Materials Database"}, "values": {"mean_charges_e": {"Fe": 1.53, "Nb": 2.79, "O": -1.23}, "charges_of_unlike_sites_e": {"O1": -1.19, "O2": -1.29, "O3": -1.22}, "mean_basin_volumes_Å3": {"Fe": 10.7, "Nb": 10.4, "O": 15.7}}, "ground_state": {"method": "r²SCAN+U", "program": "our DFT code", "energy_above_hull_meV_per_atom": 62, "magnetic_order": "antiferromagnetic"}, "notes_on_the_results": {"notes": ["The remaining notes are on the crystal's structure and ground state.", "The lowest calculated mixture of competing phases rests on the fitted energy of Fe, with which that metal's compounds are usually off by 0.1 eV for each of its atoms, and seldom by over 0.3. Alloys and other metal-rich compounds of Fe are left out in r²SCAN+U, and one of them might lower the mixture."]}, "run_times": {"this_property": ["Our DFT code, r²SCAN+U single point with Bader charges (22 atoms, 144 k-points, spin-polarised): 30 s on 16 vCPUs (AMD EPYC)."]}}